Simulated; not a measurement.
{"formula": "BaAlPbH", "space_group": "P3m1", "property": "spin–orbit splittings at the band edges", "method": {"name": "r²SCAN with spin–orbit coupling", "program": "dft", "known_error": "In our tests on 11 semiconductors with no atom heavier than tellurium, r²SCAN's split-off energies were typically 5% under the measured ones (in Carrier and Wei, arXiv:cond-mat/0403409), while its gaps are usually too narrow, and its spin splittings have had only one test against measurement (Sakano et al., arXiv:1205.3005)."}, "notes": ["The bands, and so the gap, were made self-consistent with spin–orbit coupling, with no atom moved.", "The remaining notes are on the crystal's structure and ground state.", "The ground state's two gaps alone don't show whether spin–orbit coupling has inverted the bands.", "Without spin–orbit coupling, the gap in r²SCAN+rVV10 of a compound of Pb, Bi or Po can be far wider than the real one, as it is in PbTe and Bi₂Te₃.", "With spin–orbit coupling a gap in r²SCAN+rVV10 is usually too narrow, unless the bands are inverted, so it needn't be nearer the real one than the gap without."], "caution": "Some of these results are doubtful; see the notes after them.", "values": {"r²SCAN_gap_without_the_coupling_eV": 0.69, "r²SCAN_gap_with_the_coupling_eV": 0.33, "valence_top_at": "A", "conduction_bottom_at": "A", "valence_spin_splitting_meV": 0, "valence_spin_splitting_coefficient_α_eV_Å": 0.05, "conduction_spin_splitting_meV": 0, "conduction_spin_splitting_coefficient_α_eV_Å": 0.1}, "structure": {"cell": {"a": 4.639, "c": 5.322}, "sites": [["Ba", "1a", 0, 0, 0], ["Al", "1b", "1/3", "2/3", 0.4257], ["Pb", "1c", "2/3", "1/3", 0.5536], ["H", "1b", "1/3", "2/3", 0.1036]], "relaxed_in": "r²SCAN+rVV10", "starting_structure": "a calculated one, made by putting other elements into a structure from the Materials Project or the Crystallography Open Database and relaxing it with the learned potential PET-OMat"}, "ground_state": {"method": "r²SCAN+rVV10", "program": "dft", "energy_above_hull_meV_per_atom": 0, "magnetic_order": "none"}, "notes_on_the_results": {"notes": ["In so narrow a gap the coupling may have inverted the bands, which this calculation doesn't check.", "Without the coupling, the valence edge at A has three levels within 348 meV. With it, the second pair of levels there lies 310 meV lower than the first, and the third 1.42 eV lower. The closest fit to one threefold level has a split-off energy of 1.23 eV. That doesn't count as a value, since levels so far apart may be unrelated, and fit by chance.", "Without the coupling, the conduction edge isn't a threefold level that lies clear of the other bands, so it gets no split-off energy.", "Spins at the valence edge: the band's two branches lie within 1 meV of each other. Near A they part by 2αk, with a linear coefficient α of 0.05 eV Å roughly along [0 0 1] and next to nothing across it. The two branches carry next to no spin. What they have is about 2% of a full spin, and its share on one axis, 100%, doesn't count.", "Spins at the conduction edge: the band's two branches lie within 1 meV of each other. Near A they part by 2αk, with a linear coefficient α of 0.10 eV Å across [0 0 1] and next to nothing along it. The spins circle round the point at right angles to k, in Rashba's pattern. Their component along any one axis makes up at most 50% of their squared length, with each direction of k weighted by its splitting squared. Rashba's pattern makes up 100% of the spins' squared length, with the same weights."]}, "run_times": {"this_property": ["r²SCAN single point, 2 runs (4 atoms): 4 s (5×5×5 k-mesh) and 6 s (448 k-points) on 4 vCPUs (AMD EPYC).", "r²SCAN single point with band energies, 2 runs (4 atoms, 288 k-points): 6 s (bands at 3 k-points) and 11 s (bands at 132 k-points) on 4 vCPUs (AMD EPYC).", "r²SCAN+SOC single point with band energies (4 atoms, 144 k-points, with a search for the band edges over many further k-points): 5 s on 16 vCPUs (AMD EPYC).", "Together these used 3.1 vCPU-minutes."]}}